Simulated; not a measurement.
{"formula": "AcFeN2", "space_group": "P3_121", "property": "electric field gradients and quadrupole couplings", "method": {"name": "r²SCAN", "program": "dft", "known_error": "In our tests on 74 crystals, none a known magnet or with a U, 83 quadrupole couplings lay typically 10% from the measured ones, but small ones can be far off, and in four salts with nearly degenerate d orbitals Fe's Mössbauer splittings were mostly 1.6 to 3 times too large."}, "notes": ["The gradients are for atoms at rest. Vzz is the tensor's principal value of largest size. A coupling is the size of eQVzz/h, for the isotope's tabulated quadrupole moment Q (Stone, IAEA, INDC(NDS)-0833, 2021).", "We haven't compared a gradient at Ac with measurement, so the known error doesn't cover it.", "The gradients are those of the magnetic state, whose order, uneven filling of the orbitals or slight distortion can give a site a gradient or an asymmetry that the structure's symmetry forbids. Where it makes a site's atoms differ, the largest is given. An NQR line leaves out the hyperfine field of that order, which would split it.", "The values leave out spin–orbit coupling.", "The remaining notes are on the crystal's structure and ground state.", "r²SCAN can choose the wrong magnetic order, or give one to a crystal that really has none."], "caution": "The crystal's structure or ground state is in some doubt; see the notes after the results.", "structure": {"cell": {"a": 5.764, "c": 6.602}, "sites": [["Fe", "3a", 0.4225, 0, "1/3"], ["Ac", "3b", 0.3477, 0, "5/6"], ["N", "6c", 0.1332, 0.699, 0.4602]], "relaxed_in": "r²SCAN", "starting_structure": "a calculated one from the Alexandria database"}, "values": {"sites": {"Fe": {"Vzz_1e21_V_per_m2": -5.6, "asymmetry": 0.06}, "Ac": {"Vzz_1e21_V_per_m2": 19.7, "asymmetry": 0.54}, "N": {"Vzz_1e21_V_per_m2": 1.59, "asymmetry": 0.42, "Vzz_axis": "at 46° to its shortest bond (to Fe)", "isotope": "14N", "quadrupole_coupling_size_MHz": 0.786, "highest_NQR_line_MHz": 0.673}}}, "ground_state": {"method": "r²SCAN", "program": "dft", "energy_above_hull_meV_per_atom": 0, "magnetic_order": "antiferromagnetic"}, "notes_on_the_results": {"notes": ["By Löwdin's projections, N's p orbital along the axis of Vzz holds 1.38 electrons, and the two across it 1.41 each on average. These counts move charge from anions to cations, so they compare only between sites with like neighbours, and to about 0.03 electron. In our tests an imbalance of under 0.2 electron followed the gradient poorly.", "The remaining notes are on the crystal's structure and ground state.", "Without a U, the gap in r²SCAN of a compound with moments on an open d shell can be several times too narrow."]}, "run_times": {"this_property": ["r²SCAN single point with electric field gradients (24 atoms, 144 k-points, spin-polarised): 42 s on 16 vCPUs (Intel Xeon).", "r²SCAN single point (24 atoms, 144 k-points, spin-polarised): 44 s on 16 vCPUs (Intel Xeon).", "Together these used 23 vCPU-minutes."]}}